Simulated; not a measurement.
{"formula": "Na3GaCr2O6", "space_group": "C2/m", "property": "electric field gradients and quadrupole couplings", "method": {"name": "r²SCAN+U (U = 1 eV on Cr)", "program": "dft", "known_error": "In our tests on 74 crystals, none a known magnet or with a U, 83 quadrupole couplings lay typically 10% from the measured ones, but small ones can be far off, and in four salts with nearly degenerate d orbitals Fe's Mössbauer splittings were mostly 1.6 to 3 times too large."}, "notes": ["The gradients are for atoms at rest. Vzz is the tensor's principal value of largest size. A coupling is the size of eQVzz/h, for the isotope's tabulated quadrupole moment Q (Stone, IAEA, INDC(NDS)-0833, 2021). A site's number counts its element's sites in the structure's order.", "The gradients are those of the magnetic state, whose order, uneven filling of the orbitals or slight distortion can give a site a gradient or an asymmetry that the structure's symmetry forbids. Where it makes a site's atoms differ, the largest is given. An NQR line leaves out the hyperfine field of that order, which would split it.", "The remaining notes are on the crystal's structure and ground state.", "In our tests on oxides, the gap in r²SCAN with a U missed measured ones by 0.5 eV on average, and was about as often too wide as too narrow.", "r²SCAN+U can choose the wrong magnetic order, or give one to a crystal that really has none."], "values": {"sites": {"Na1": {"Vzz_1e21_V_per_m2": -1.27, "asymmetry": 0.0, "isotope": "23Na", "quadrupole_coupling_size_MHz": 3.18, "highest_NQR_line_MHz": 1.59}, "Na2": {"Vzz_1e21_V_per_m2": -1.27, "asymmetry": 0.0, "isotope": "23Na", "quadrupole_coupling_size_MHz": 3.19, "highest_NQR_line_MHz": 1.59}, "Ga": {"Vzz_1e21_V_per_m2": 2.25, "asymmetry": 0.0, "Vzz_axis": "at 58° to its shortest bond (to O)", "isotope": "69Ga", "quadrupole_coupling_size_MHz": 9.3, "highest_NQR_line_MHz": 4.65}, "Cr": {"Vzz_1e21_V_per_m2": 0.76, "asymmetry": 0.0, "isotope": "53Cr", "quadrupole_coupling_size_MHz": 2.76, "highest_NQR_line_MHz": 1.38}, "O1": {"Vzz_1e21_V_per_m2": -1.91, "asymmetry": 0.31, "isotope": "17O", "quadrupole_coupling_size_MHz": 1.18, "highest_NQR_line_MHz": 0.348}, "O2": {"Vzz_1e21_V_per_m2": -1.91, "asymmetry": 0.31, "isotope": "17O", "quadrupole_coupling_size_MHz": 1.18, "highest_NQR_line_MHz": 0.348}}}, "structure": {"cell": {"a": 5.161, "b": 8.939, "c": 5.573, "beta": 107.98}, "sites": [["Na", "2a", 0, 0, 0], ["Na", "4g", 0, 0.3331, 0], ["Ga", "2d", 0, 0.5, 0.5], ["Cr", "4h", 0, 0.1667, 0.5], ["O", "4i", 0.234, 0, 0.6987], ["O", "8j", 0.2323, 0.3339, 0.6987]], "relaxed_in": "r²SCAN+U (U = 1 eV on Cr)", "starting_structure": "a calculated one from the Alexandria database"}, "ground_state": {"method": "r²SCAN+U", "program": "dft", "energy_above_hull_meV_per_atom": 7, "magnetic_order": "antiferromagnetic"}, "notes_on_the_results": {"notes": ["By Löwdin's projections, Ga's p orbital along the axis of Vzz holds 0.46 electrons, and the two across it 0.47 each on average. These counts move charge from anions to cations, so they compare only between sites with like neighbours, and to about 0.03 electron. In our tests an imbalance of under 0.2 electron followed the gradient poorly."]}, "run_times": {"this_property": ["r²SCAN+U single point with electric field gradients (12 atoms, 7×7×7 k-mesh, spin-polarised): 30 s on 16 vCPUs (Intel Xeon).", "r²SCAN+U single point (12 atoms, 7×7×7 k-mesh, spin-polarised): 34 s on 16 vCPUs (Intel Xeon).", "Together these used 17 vCPU-minutes."]}}